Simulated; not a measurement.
{"molecule": "Al(NEtMe2)", "what": "How (ethyldimethylamine)aluminium ionises, takes up an electron and breaks into ions, in the gas", "formula": "C4H11AlN", "ligands": {"NEtMe2": "ethyldimethylamine"}, "about": "Each species is calculated as one molecule in vacuum, in its lowest form found. Molecules are chosen to fill series, and some have never been made.", "series": ["The ions of AlL (L neutral), in the gas", "The ions of AlHₙ(NEtMe2), in the gas", "Ions by the loss of L from AlL (L neutral), in the gas", "Ions by the loss of NEtMe2 from AlHₙ(NEtMe2), in the gas"], "method": {"program": "PySCF 2.15.1, with density fitting. Our own code converges most of its orbitals, by direct minimisation, moves the atoms, and does some of its sums in a faster order.", "structures": "Relaxed in ωB97X-D3(BJ) and def2-TZVP (def2-SVP on C and H past 12 atoms), with core potentials beyond Kr, and with diffuse s and p functions for an anion. Differences of its forces gave the harmonic vibrations. Hirshfeld's charges and spins rest on spherical, spin-restricted Hartree–Fock atoms in their ground configurations, with fractional fillings.", "search": "A neutral's shapes, conformers and spins were searched with the learned potential OrbMol-v2, and then with DFT. Each ion was relaxed in its likely spins, first in def2-SVP, from the neutral's structure, from forms that the potential proposed and, with up to 8 atoms, from stretched and bent ones. It's the lowest form that any start reached, even if its bonds changed. Other isomers weren't searched for, and may lie lower.", "energies": "Differences of single points on those structures, with all electrons and scalar relativity (X2C), in x2c-TZVPPall with diffuse s, p and d functions (on H, x2c-TZVPall with a diffuse s). Each electronic state is the lowest found in ωB97X-D3(BJ), and the other methods start from it. Open shells are unrestricted, and so is a singlet where that was found to lower it. The main method is ωB97M-V, whose VV10 term is added after convergence, and B2GP-PLYP is a double hybrid. Each species has the spin that is lowest in ωB97M-V, unless all three other functionals put another lower. PBE0, and r²SCAN more so, tend to spread a hole or an extra electron too widely, which makes such ions too stable. An anion counts only if it holds its electron, in ωB97M-V and at its own structure, since the energy of one that doesn't depends on the basis.", "CCSD(T)": "On BHandHLYP's determinant of the same state, in x2c-QZVPPall with diffuse s to f functions (on H, x2c-TZVPPall with diffuse s and p). The empty orbitals are cut to the natural ones with fillings over about 10⁻⁴, and MP2 adds the rest. The valence is correlated, with the outer core of groups 1 to 12 and the filled d shell of groups 13 and 14. It isn't extrapolated to a complete basis.", "shared_terms": "Every method's value includes the same spin–orbit shift, from two-component X2C with Boettger's screening, in a split-valence basis, with 30% exact and 70% non-collinear Slater exchange, whose spin part is scaled where a transition metal's spin would otherwise change. In tests that scaling itself lowered a state by up to 0.14 eV (2% of an ionisation energy), and which states had it isn't recorded. The shift can also miss much of a degenerate level's lowering, which matters most in small radicals of heavy metals. Adiabatic values and thresholds are for 0 K, with the same unscaled zero-point energies. Vertical ones have none. An affinity is positive where the anion lies below the neutral.", "neutrals_whose_search_was_refined_in_PBE0-D3(BJ)_in_dft": ["NEtMe2"]}, "checks_against_measurements": ["On 58 measured vertical ionisation energies of main-group molecules (all closed-shell, and mostly halides, hydrides and organics), ωB97M-V is off by a mean of 0.14 eV (1.3%), which passes the limit of 3% that was set beforehand, as do its trends. It had no case like this one, so this counts as unchecked.", "On 34 measured adiabatic ionisation energies of main-group molecules (mostly small hydrides, halides and alkyls, and none of Ga, In, Sn or Zn), ωB97M-V is off by a mean of 0.16 eV (1.6%), which passes the limit of 3% that was set beforehand, as do its trends. It had no case like this one, so this counts as unchecked.", "On 16 measured thresholds of dissociative ionisation (of halomethanes, three hydrides and three carbonyls), ωB97M-V is off by a mean of 0.25 eV (2.1%), which passes the limit of 3% that was set beforehand, as do its trends. It had no case like this one, so this counts as unchecked.", "Vertical affinities and the other thresholds have no check of their own."], "check_of_the_search": "120 of these molecules, of up to 25 atoms, were drawn at random and calculated again from other starts, with twice the search. Of 63 main-group ones, 59 kept their ionisation energies and adiabatic affinity within 0.05 eV (about 0.5% of an ionisation energy), and in 1 a value changed by over 0.2 eV or only one search found the ion. Of 57 with a transition metal, 54 kept their ionisation energies and adiabatic affinity within 0.05 eV (about 0.5% of an ionisation energy), and in none a value changed by over 0.2 eV or only one search found the ion.", "check_in_a_second_code": "Psi4 1.11 repeated ωB97M-V's single points for 56 small molecules drawn at random, from its own first guess and with no search for the electronic state. Of 99 adiabatic ionisation energies and affinities, 88 agree within 0.02 eV (about 0.2% of an ionisation energy, or 1% of an affinity), and 9 differ by over 0.1 eV. In 8 of those Psi4's total energies are the higher, as they would be if it stopped in a higher state. The median difference is 0.3 meV. ", "doubts": ["Some of these results are doubtful; see the notes after them."], "ionisation": {"vertical_ionisation_energy": {"eV": {"ωB97M-V": 4.4, "PBE0-D3(BJ)": 4.74, "r²SCAN-D4": 4.83, "B2GP-PLYP-D3(BJ)": 4.55, "CCSD(T)": 4.65}, "agreement": "They agree on its sign, and span 0.43 eV (10% of ωB97M-V's).", "of_which_eV": {"spin–orbit": 0.0}}, "adiabatic_ionisation_energy": {"eV": {"ωB97M-V": 4.35, "PBE0-D3(BJ)": 4.69, "r²SCAN-D4": 4.75, "B2GP-PLYP-D3(BJ)": 4.49, "CCSD(T)": 4.58}, "agreement": "They agree on its sign, and span 0.40 eV (9% of ωB97M-V's).", "of_which_eV": {"zero-point": 0.01, "spin–orbit": 0.0}}, "the_ion's_relaxation_from_the_neutral's_structure_in_ωB97M-V_eV": -0.06, "the_orbital_that_is_emptied_in_ωB97M-V": {"percent_on": {"Al 3p": 93, "beyond the free atoms' filled and partly filled shells": 4}, "rms_radius_Å": 2.2, "without_that_electron_it_is_a": "singlet"}}, "attachment": {"notes": ["At the neutral's structure, Al(NEtMe2)⁻ isn't bound in these calculations, so no vertical affinity is given.", "The lowest form found of Al(NEtMe2)⁻ doesn't hold its electron in ωB97M-V.", "With its dipole of 5.0 D in ωB97M-V, the neutral may hold an electron very weakly at its own structure, farther out than these bases reach."]}, "breaking": {"a_threshold_is": "The least energy that an electron has to bring, for two parts at rest in their lowest forms. An ion can appear later than that, since no barrier or rate of breaking is calculated, and attachment happens only at the molecule's resonances, which aren't calculated either. A negative threshold means that the step gives out energy. To break a bond into neutrals or an ion pair, an electron usually has to excite the molecule first, which can take several eV more than the energy given. Only the breaks that are listed were calculated, and another, such as one within a ligand or the loss of H2 or HX, may need less.", "breaks": [{"parts": [{"species": "Al", "name": "aluminium atom", "spins": {"Al": "doublet", "Al⁺": "singlet", "Al⁻": "triplet"}, "in_ωB97M-V_eV": {"adiabatic ionisation energy": 5.66, "adiabatic electron affinity": 0.32}}, {"species": "NEtMe2", "name": "ethyldimethylamine", "spins": {"NEtMe2": "singlet", "NEtMe2⁺": "doublet"}, "in_ωB97M-V_eV": {"adiabatic ionisation energy": 7.6}, "notes": ["No form of NEtMe2⁻ was found that holds its electron and lies less than 1 eV above NEtMe2, in ωB97X-D3(BJ) and without zero-point energy."]}], "thresholds": [{"bond dissociation energy at 0 K": "Al(NEtMe2) → Al + NEtMe2", "eV": {"ωB97M-V": 0.59, "PBE0-D3(BJ)": 0.74, "r²SCAN-D4": 0.72, "B2GP-PLYP-D3(BJ)": 0.67, "CCSD(T)": 0.66}, "agreement": "They agree on its sign, and span 0.15 eV (25% of ωB97M-V's).", "of_which_eV": {"zero-point": -0.05, "spin–orbit": -0.01}}, {"dissociative ionisation": "e⁻ + Al(NEtMe2) → Al⁺ + NEtMe2 + 2 e⁻", "eV": {"ωB97M-V": 6.24, "PBE0-D3(BJ)": 6.83, "r²SCAN-D4": 6.88, "B2GP-PLYP-D3(BJ)": 6.55, "CCSD(T)": 6.63}, "agreement": "They agree on its sign, and span 0.64 eV (10% of ωB97M-V's).", "of_which_eV": {"zero-point": -0.05, "spin–orbit": 0.0}, "dissociation_energy_of_Al(NEtMe2)⁺_into_these_in_ωB97M-V_eV": 1.89}, {"dissociative ionisation": "e⁻ + Al(NEtMe2) → Al + NEtMe2⁺ + 2 e⁻", "eV": {"ωB97M-V": 8.19, "PBE0-D3(BJ)": 8.17, "r²SCAN-D4": 8.05, "B2GP-PLYP-D3(BJ)": 8.23, "CCSD(T)": 8.36}, "agreement": "They agree on its sign, and span 0.31 eV (4% of ωB97M-V's).", "of_which_eV": {"zero-point": -0.08, "spin–orbit": -0.01}, "dissociation_energy_of_Al(NEtMe2)⁺_into_these_in_ωB97M-V_eV": 3.84}, {"dissociative attachment": "e⁻ + Al(NEtMe2) → Al⁻ + NEtMe2", "eV": {"ωB97M-V": 0.26, "PBE0-D3(BJ)": 0.24, "r²SCAN-D4": 0.13, "B2GP-PLYP-D3(BJ)": 0.36, "CCSD(T)": 0.23}, "agreement": "They agree on its sign, and span 0.23 eV (88% of ωB97M-V's).", "of_which_eV": {"zero-point": -0.05, "spin–orbit": 0.0}}, {"ion pair": "e⁻ + Al(NEtMe2) → Al⁻ + NEtMe2⁺ + e⁻", "eV": {"ωB97M-V": 7.86, "PBE0-D3(BJ)": 7.67, "r²SCAN-D4": 7.46, "B2GP-PLYP-D3(BJ)": 7.93, "CCSD(T)": 7.92}, "agreement": "They agree on its sign, and span 0.47 eV (6% of ωB97M-V's).", "of_which_eV": {"zero-point": -0.08, "spin–orbit": 0.0}}]}], "notes": ["In ωB97M-V the lowest dissociative ionisation here is e⁻ + Al(NEtMe2) → Al⁺ + NEtMe2 + 2 e⁻, at 6.24 eV. It's the lowest in the other methods too."]}, "structures": [{"species": "Al(NEtMe2)", "spin": "doublet", "⟨S²⟩_in_ωB97M-V": 0.75, "spins_relaxed": ["doublet", "quartet"], "starts_relaxed": {"by the learned potential": 82, "by DFT": 4}, "in_ωB97X-D3(BJ)": {"parts": [{"part": "Al", "count": 1, "Hirshfeld_charge_e": -0.21, "Hirshfeld_spin": 0.84}, {"part": "NEtMe2", "count": 1, "distances_Å": {"Al–N": 2.233}, "Hirshfeld_charge_e": 0.21, "Hirshfeld_spin": 0.15}], "zero_point_energy_eV": 4.128, "atoms_Å": "Al 0.000 0.000 0.000; C 2.154 2.195 -1.536; C 2.659 0.772 -1.344; N 2.225 0.170 -0.066; C 2.751 0.893 1.100; C 2.631 -1.240 -0.007; H 1.058 2.238 -1.427; H 2.398 2.538 -2.553; H 2.606 2.905 -0.828; H 2.253 0.132 -2.142; H 3.765 0.738 -1.411; H 2.345 1.911 1.131; H 2.425 0.379 2.014; H 3.856 0.939 1.074; H 3.731 -1.345 0.005; H 2.221 -1.697 0.907; H 2.225 -1.772 -0.879"}}, {"species": "Al(NEtMe2)⁺", "spin": "singlet", "starts_relaxed": {"by the learned potential": 18, "by DFT": 3}, "in_ωB97X-D3(BJ)": {"parts": [{"part": "Al", "count": 1, "Hirshfeld_charge_e": 0.48}, {"part": "NEtMe2", "count": 1, "distances_Å": {"Al–N": 2.073}, "Hirshfeld_charge_e": 0.51}], "zero_point_energy_eV": 4.136, "atoms_Å": "Al 0.000 0.000 0.000; C 2.021 2.096 -1.521; C 2.500 0.661 -1.349; N 2.072 0.043 -0.057; C 2.567 0.791 1.124; C 2.523 -1.370 0.006; H 0.928 2.197 -1.392; H 2.248 2.431 -2.543; H 2.514 2.793 -0.830; H 2.093 0.024 -2.152; H 3.599 0.599 -1.420; H 2.143 1.804 1.144; H 2.267 0.264 2.042; H 3.666 0.864 1.101; H 3.623 -1.424 -0.001; H 2.153 -1.840 0.930; H 2.136 -1.924 -0.862"}}], "notes_on_the_results": {"doubts": ["ωB97M-V is 0.39 eV from CCSD(T) for e⁻ + Al(NEtMe2) → Al⁺ + NEtMe2 + 2 e⁻, so the main value is unsure."]}, "run_times": ["search over shapes, conformers and spins, with the learned potential OrbMol-v2 (17 atoms): 56 s on 4 vCPUs (Intel Xeon).", "ωB97X-D3(BJ) relaxations of a neutral species, with its vibrations, and its single points in four functionals and with spin–orbit coupling, and its ions at that structure, its Hartree–Fock orbitals and its dipole in small fields, in PySCF (17 atoms): 1,223 s on 8 vCPUs (Intel Xeon).", "CCSD(T) in a quadruple-zeta basis, in PySCF, 3 runs (17 atoms): 238 to 1,079 s each on 16 vCPUs (AMD EPYC).", "search over the ions' shapes, conformers and spins, with the learned potential OrbMol-v2, 2 runs (16 to 17 atoms): 41 to 105 s each on 4 vCPUs (AMD EPYC).", "ωB97X-D3(BJ) relaxations of a cation, with its vibrations, and its single points in four functionals and with spin–orbit coupling, in PySCF (17 atoms): 488 s on 8 vCPUs (AMD EPYC).", "ωB97X-D3(BJ) relaxations of an anion, in PySCF (17 atoms): 1,014 s on 8 vCPUs (AMD EPYC).", "ωB97X-D3(BJ) relaxations of a neutral species, with its vibrations, and its single points in four functionals and with spin–orbit coupling, and its ions at that structure, its Hartree–Fock orbitals and its dipole in small fields, in PySCF, 2 runs (1 to 16 atoms): 32 to 412 s each on 4 vCPUs (AMD EPYC).", "CCSD(T) in a quadruple-zeta basis, in PySCF, 3 runs (1 atoms): 8 to 24 s each on 4 vCPUs (AMD EPYC).", "ωB97X-D3(BJ) relaxations of a cation, with its vibrations, and its single points in four functionals and with spin–orbit coupling, in PySCF, 2 runs (1 to 16 atoms): 9 to 673 s each on 4 vCPUs (AMD EPYC).", "ωB97X-D3(BJ) relaxations of an anion, with its vibrations, and its single points in four functionals and with spin–orbit coupling, in PySCF (1 atoms): 21 s on 4 vCPUs (AMD EPYC).", "CCSD(T) in a quadruple-zeta basis, in PySCF, 3 runs (16 atoms): 256 to 873 s each on 8 vCPUs (AMD EPYC, Intel Xeon).", "ωB97X-D3(BJ) relaxations of an anion, in PySCF (16 atoms): 121 s on 4 vCPUs (AMD EPYC)."]}